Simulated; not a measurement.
{"formula": "C5H4N4S", "space_group": "Ibam", "property": "orbital make-up of the electronic states", "method": {"name": "r²SCAN+rVV10, with Löwdin's projections of the states", "program": "our DFT code", "known_error": "In our tests on 61 crystals, our DFT code and VASP agreed within 0.05 eV on a centre and 1 point on a share nine times in ten, but another choice of orbitals often changes a share by 10 to 60% of itself, and typically moves a centre by 0.1 eV, or by 0.3 for an early metal's d and 0.7 for a metal's p."}, "notes": ["Our DFT code projects the states on free atoms' orbitals, made orthogonal by Löwdin's method, and our own script averages over energy, so counts and shares are approximate.", "A shell's centre is the mean energy of the middle 80% of its filled states, over all its element's atoms, and its marks are the means around their 10% and 90% points. Its count includes its share of the bonds, so a formally empty shell has one too.", "Energies are from the valence-band top, and states are counted down to −12 eV. A shell may have gaps between its marks, so its centre is a mean and needn't be a level. Weight in a distant band can pull a mark far out, and the centre too.", "The shares of the highest filled and the lowest empty state are means over any states that are degenerate with them. Those within 0.3 eV can differ, since a flatter band nearby can outweigh that state.", "The rest of the states lies in shells that aren't named, such as most elements' outer s, or in no orbital, as between the atoms.", "The remaining notes are on the crystal's structure and ground state.", "In a crystal of molecules, the gap in r²SCAN+rVV10 was typically 35 to 45% narrower than by G₀W₀ in our tests."], "caution": "Some of these results are doubtful; see the notes after them.", "structure": {"cell": {"a": 13.176, "b": 14.469, "c": 6.338}, "sites": [["C", "8j", 0.1247, 0.1826, 0], ["C", "8j", 0.154, 0.0317, 0], ["C", "8j", 0.1996, 0.634, 0], ["C", "8j", 0.2005, 0.4532, 0], ["C", "8j", 0.2403, 0.5434, 0], ["H", "8j", 0.0664, 0.9088, 0], ["H", "8j", 0.0755, 0.2425, 0], ["H", "8j", 0.1219, 0.4316, 0], ["H", "8j", 0.2487, 0.2692, 0], ["N", "8j", 0.0835, 0.1002, 0], ["N", "8j", 0.1363, 0.9402, 0], ["N", "8j", 0.2252, 0.2004, 0], ["N", "8j", 0.2249, 0.8918, 0], ["S", "8j", 0.078, 0.6632, 0]], "relaxed_in": "r²SCAN+rVV10", "starting_structure": "a measured one from the Crystallography Open Database"}, "values": {"filled_shells": {"C 2p": {"electrons_per_atom": 2.4, "centre_eV": -5.84, "lower_mark_eV": -10.2, "upper_mark_eV": -1.8}, "H 1s": {"electrons_per_atom": 0.6, "centre_eV": -7.53, "lower_mark_eV": -10.9, "upper_mark_eV": -4.8}, "N 2p": {"electrons_per_atom": 3.4, "centre_eV": -5.43, "lower_mark_eV": -10.1, "upper_mark_eV": -1.7}, "S 3p": {"electrons_per_atom": 4.4, "centre_eV": -1.25, "lower_mark_eV": -4.7, "upper_mark_eV": -0.1}}, "shares_within_0.3_eV_of_the_valence_band_top_percent": {"S 3p": 79, "N 2p": 10, "C 2p": 8, "the rest": 3}, "shares_within_0.3_eV_of_the_conduction_band_bottom_percent": {"C 2p": 53, "N 2p": 28, "S 3p": 13, "the rest": 5}, "shares_of_the_highest_filled_state_percent": {"S 3p": 92, "C 2p": 3, "N 2p": 2, "the rest": 3}, "shares_of_the_lowest_empty_state_percent": {"C 2p": 54, "N 2p": 31, "S 3p": 10, "the rest": 5}}, "ground_state": {"method": "r²SCAN+rVV10", "program": "our DFT code", "energy_above_hull_meV_per_atom": 192, "magnetic_order": "none"}, "notes_on_the_results": {"notes": ["What a shell has below the lowest energy that is counted, as in the 2s bands of N, O and F, is left out, so its count can be short. That limit may run through a band here, so the marks and centres of C 2p, H 1s and N 2p may depend on it."]}, "run_times": {"this_property": ["Our DFT code, r²SCAN+rVV10 single point with density of states (56 atoms, 5×5×5 k-mesh, 10×10×10 k-mesh for the density of states): 3.4 min on 16 vCPUs (Intel Xeon)."]}}